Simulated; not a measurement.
{"formula": "MgCd7O8", "space_group": "P3m1", "property": "point defect", "of": {"defect": "interstitial Cd"}, "method": {"name": "DD-RSH-CAM supercell at one k-point, with the atoms held where r²SCAN left them after a search in PBEsol, and corrected for its size", "program": "VASP 6.6.1, with our DFT code for the band gap and the permittivities, and pydefect 0.10.1 for the correction"}, "notes": ["Only its likeliest places were calculated, so a lower one may have been missed. Only the nearest neighbours are listed, so longer bonds may be left out.", "The remaining notes are on the crystal's structure and ground state.", "The gap of an oxide of Zn, Cd, In or tetravalent Sn in r²SCAN is often half the real one."], "caution": "Some of these results are doubtful; see the notes after them.", "structure": {"cell": {"a": 7.184, "c": 5.597}, "sites": [["Mg", "1a", 0, 0, 0], ["Cd", "1b", "1/3", "2/3", 0.4919], ["Cd", "3d", 0.5026, 0.4974, 0.9916], ["Cd", "3d", 0.8376, 0.1624, 0.498], ["O", "1a", 0, 0, 0.3512], ["O", "1b", "1/3", "2/3", 0.8873], ["O", "3d", 0.5019, 0.4981, 0.3877], ["O", "3d", 0.8464, 0.1536, 0.8947]], "relaxed_in": "r²SCAN", "starting_structure": "a calculated one, made by putting other elements into a structure from the Materials Project or the Crystallography Open Database and relaxing it with the learned potential PET-OMat"}, "values": {"host_band_gap_eV": 2.21, "stable_charges": [2, 1, 0], "further_charges_may_be_stable": true, "transition_levels": [{"charges": "+2/+1", "above_valence_band_eV": 2.13, "below_conduction_band_eV": 0.08, "kind": "shallow donor"}, {"charges": "+1/0", "above_valence_band_eV": 2.19, "below_conduction_band_eV": 0.02, "kind": "shallow donor"}]}, "ground_state": {"method": "r²SCAN", "program": "our DFT code", "energy_above_hull_meV_per_atom": 89, "magnetic_order": "none"}, "notes_on_the_results": {"notes": ["Those differ slightly, which adds to the error of any difference between the runs, and can by itself fail a check.", "Charges from +2 to 0 were calculated, in a supercell of 96 atoms whose images lie 11.2 Å apart. There, at one mean-value k-point, away from Γ, VASP relaxed six defect structures with PBEsol, and then, with r²SCAN, the best at each charge that the defect held. A relaxation stops, often at its first step in the second functional, once it is predicted to gain under 4 meV more in the first or 8 meV in the second, and that gain is counted. One that runs out of steps may have up to 50 meV left. The size correction (after Kumagai and Oba) uses a static permittivity of 9.7 to 11.0 by axis, from our DFT code's perturbation theory with r²SCAN. That functional gives this crystal a direct gap of only 0.51 eV, so the permittivity is a rough one, from a coarse k-mesh that avoids the points of high symmetry.", "VASP then ran DD-RSH-CAM on two of the defect's structures and on the perfect cell, with the atoms held. Those are the states that were stable in r²SCAN or might become so, and the hybrid hasn't tested any other charge. The valence-band top is the perfect cell's highest level, moved by r²SCAN's step from its k-point to the true top, and the gap of 2.2 eV is DD-RSH-CAM's by our DFT code. DD-RSH-CAM's share of exact exchange falls from 100% at short range to 18% at long range, which is the inverse of the crystal's electronic permittivity, and is half way between at 0.4 Å.", "As the Fermi level rises through the gap, the defect's charge goes from +2 to +1, then 0. (+2/+1) is shallow: no deeper state of its electron was found, and a hydrogen-like model with a calculated band mass of 0.15 free-electron masses binds it by roughly 0.079 eV. (+1/0) is shallow: no deeper state of its electron was found, and a hydrogen-like model with a calculated band mass of 0.15 free-electron masses binds it by roughly 0.02 eV. No negative state was found to be stable in the gap.", "Counting from the valence-band top, the study from r²SCAN's energies, in HSE06's gap of 1.5 eV, has (+2/+1) shallow, about 0.079 eV from the conduction-band bottom by a hydrogen-like model; (+1/0) shallow, about 0.02 eV from the conduction-band bottom by a hydrogen-like model.", "At a charge of +2, it has 6 O at 2.25 to 2.44 Å, 1 Mg at 2.63 Å and 2 Cd at 2.71 Å.", "In DD-RSH-CAM some of the charge is in a band at a charge of +1, so that state is left out.", "No run was made at a negative charge, since the search stops where PBEsol shows no level of the defect's own for more electrons, so such a state isn't ruled out.", "These further numbers aren't settled. A state at a charge of +1 isn't counted, since some of the charge is in a band. If it is counted, then by DD-RSH-CAM's own states, at +2 and +1, (+2/+1) lies 0.18 eV below the conduction-band bottom. The energy of so spread an electron depends on the cell. At its one k-point, the perfect crystal's lowest empty level lies 0.69 eV above the conduction-band bottom, and the electron gains up to 0.28 eV by exchange with itself.", "A shallow level's depth isn't the hybrid's own, since the model takes its mass and permittivity from the study in r²SCAN. In our tests on nine oxides of Zn, Cd or main-group metals, DD-RSH-CAM's gap was always wider than the measured one, by 0.7 eV on average. So this gap may be too wide, and levels may lie nearer one edge or both than is given."], "on_the_method": {"known_error": "This sort of defect wasn't checked systematically, but donors' levels deeper than 0.1 eV were 0.4 eV from measured ones on average, and anion vacancies' 0.2 eV."}}, "run_times": {"this_property": ["Our DFT code, r²SCAN DFPT permittivity and Born charges with their ground state (16 atoms, 189 k-points, further k-points of its own for the field's response): 2.4 min on 16 vCPUs (AMD EPYC).", "Our DFT code, RPA@r²SCAN dielectric matrix at one q-point with its ground state (16 atoms, 9 k-points, 1,043 empty bands, 150 eV screening cutoff): 97 s on 16 vCPUs (Intel Xeon).", "Our DFT code, DD-RSH-CAM single point (16 atoms, 80 k-points): 56 s on 16 vCPUs (AMD EPYC).", "Our DFT code, r²SCAN single point (16 atoms, 48 k-points): 10 s on 4 vCPUs (Intel Xeon).", "Our DFT code, HSE06 single point (16 atoms, 80 k-points): 66 s on 16 vCPUs (AMD EPYC).", "Our DFT code, r²SCAN single point with band energies (16 atoms, 96 k-points, bands at 4 k-points): 20 s on 4 vCPUs (AMD EPYC).", "Our DFT code, r²SCAN DFPT permittivity and Born charges with their ground state (16 atoms, 36 k-points): 3.5 min on 16 vCPUs (AMD EPYC).", "Our DFT code, r²SCAN DFPT Γ-point phonons with their ground state (16 atoms, 36 k-points): 27 min on 16 vCPUs (AMD EPYC).", "pydefect, finite-size charge corrections, 7 runs: 2 to 3 s each on 4 vCPUs, summing to 17 s.", "Its runs, timed or not, include those on the perfect crystal, and the semilocal search for the defect's structures."]}}